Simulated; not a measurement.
{"property": "capture of carriers at a defect's level", "host": "monoclinic HfO₂", "formula": "HfO2", "space_group": "P2_1/c", "defect": "Al on a site of Hf next to S on a site of O", "symbol": "Al_Hf–S_O", "level": "(+2/+1)", "lies_on": "site 2 of O's 2 kinds (3 Hf at a mean 2.08 Å in the crystal)", "method": "Every value is calculated by DFT, and not measured, in our plane-wave PAW DFT code. Each is under its method's name: the screened hybrid HSE06; DD-r²SCAN, which is r²SCAN with a share of 1/ε∞ = 0.22 of unscreened exact exchange; the middle-range hybrid HISS; or plain r²SCAN, whose gap is too narrow. The cell has 144 sites, on r²SCAN's lattice, with one mean-value k-point and smooth cutoffs centred on 510 eV (HSE06 and HISS) and 540 eV (DD-r²SCAN and r²SCAN). Each charge's start came from a search of many sites, shapes and spins in r²SCAN and HSE06, on an earlier build. HSE06 relaxed those starts. To find two states that a downhill path joins, one charge's structure is then given the other charge and relaxed. Each method relaxed both states at those spins, and followed each along the line through the minima, with closed shells kept unpolarised. Lower electronic states were searched for at both minima's structures, and not at the other points. The points take a looser SCF tolerance than the default, which moved a test's energy by under 0.2 meV. Where the carrier leaves its orbital on the defect, the difference of the two curves is extended as a straight line. Levels have Kumagai and Oba's correction (Phys. Rev. B 89, 195205), and count from that method's own band edges. The ions beyond the cell are added, as a second vibration that a point charge displaces, to the relaxation energies, Huang–Rhys factors, light, barriers and cross-sections. Cross-sections follow Alkauskas, Yan and Van de Walle (Phys. Rev. B 90, 075202), on each method's anharmonic curves. All take HSE06's electron–phonon coupling with the bands within 26 meV of the edge, uncorrected for the cell's charge, and a point charge's Sommerfeld factor at HSE06's harmonic mean mass. That analysis is by our own code. There is no spin–orbit coupling, dispersion term, vibrational entropy or narrowing of the gap by vibrations.", "lab_check": {"result": "This kind missed most of the marks that were set before it was compared with measurements. Only its levels passed. The figures are HSE06's, mostly for Si, Ge and GaN, and no gate oxide or silicon nitride was checked.", "levels": "Passed in HSE06 and DD-r²SCAN, and missed in the other two. 55 of 57 were found, and missed by 0.13 eV on average (10% of the gap), and by up to 0.67. DD-r²SCAN's missed by 0.13, HISS's by 0.18 and r²SCAN's by 0.28. Differences within a host missed by 0.14 eV, which is 90% of their mean size, though those over 0.2 eV had the right sign in 93% of pairs. The only three in oxides (Ga₂O₃ and ZnO) were all about 0.4 eV too shallow (34 to 71% of their depth). HSE06's gaps of GaN and AlN are 8% too narrow, and the other hybrids' 5 to 16% too wide. Oxides' gaps may be further off.", "relaxation_energies": "Missed. 20 were too large by 0.17 eV on average (53% of the measured mean), as an offset and not a factor, and the other hybrids' were larger still. In GaN about 0.07 eV of that comes from how the measured ones are defined. Changes within a host were good to 28%, and those over 0.1 eV had the right sign in 96% of pairs. Ten phonon energies were 37% too low, largely as they leave out the ions beyond the cell.", "light": "Missed. All 16 energies were too low, by 0.45 eV on average (17%; DD-r²SCAN's missed by 12% and HISS's by 11%) and by up to 1.3 in ZnO, though changes over 0.2 eV within a host all had the right sign. Ten widths in GaN were within 11% on average, but their order was unreliable.", "cross_sections": "Missed badly. 30 of 44 got a value. The 16 that release under three times their relaxation energy were off by a median factor of 10, and by up to 10⁵. The other 14 were off by a median factor of about 6,000, and by up to 10¹⁰ or more, nearly all too low, as were all 7 at attractive centres.", "barriers": "Missed. The cross-sections' own had a value for only 11, which missed by 0.02 eV on average, or as much as their size. Of the 16 classical barriers on the curves, 8 were under 0.1 eV, and the rest were 0.12 to 2.3 eV. So a high barrier or a small cross-section here doesn't show that the real capture is slow."}, "known_error": "A random sample, of 69 levels of 25 defects, was repeated in HSE06 in a cell about twice as large, at one k-point. In gaps over 2 eV the levels moved by 0.3% of the gap on average, the relaxation energies by 1.5% of their mean and the barriers by 5% of theirs. In narrower gaps those were 1.3%, 7% and 27%, the last mostly in a few cases. Cross-sections typically moved under twofold, but at worst by over 10⁵ (in Ge). By the later, fuller set of those repeats, about one in nine distances between the minima, and one in seven Huang–Rhys factors, moved by 10% or more. Searching 26 crossings in all coordinates changed their barriers by about 20% of their mean, and lowered 5 by over 0.1 eV. In a small cell, VASP's HSE06 repeated 172 sums of the two relaxation energies to 0.3% of their mean in the wider gaps, and to 0.5% in the narrower. In one more it ended in another electronic state, and was 55% higher. A barrier that rests on an extended curve is rough. Searching 61 defects again, with three times the random moves, found a lower state at 7 of their 183 stable charges (4%).", "definitions": "Q is the mass-weighted distance along the straight line from the higher charge's minimum (x = 0) to the lower's (x = 1). A charge's relaxation energy is its energy at the other's structure above its own minimum. Its phonon energy is from the cell's curvature along Q about that minimum, and its Huang–Rhys factor counts the phonons in its relaxation. A barrier on the curves is the least classical energy at which the two states meet, with the carrier at its band's edge. Tunnelling or a crossing off the line can make a real activation energy far lower, and a repulsive centre's field adds to it. Marcus's is (released − λ)²/4λ, for the mean relaxation energy λ, where the two are within twofold. A capture is inverted if it releases more than the final charge's relaxation energy. Light's energies are vertical ones, between the level and that band's edge. They're given where they lie in the gap and both charges keep the carrier on the defect, and don't show that it glows. A width is at half height, for a Gaussian. It takes one vibration along the line for all those in the cell, and so is narrower than they would give wherever soft and stiff ones both take part. A cross-section is for direct capture by many phonons alone, into one final structure, and is the coefficient over √(3kT/m), with the density-of-states mass. It leaves out capture through excited or hydrogen-like states, other vibrations, Auger capture and light, so a real one can be far larger. The carrier is taken to be in its band, though many oxides trap holes by themselves. A host's atom between the sites, with an empty site beside it, has sometimes just swung aside by about 1 Å, with its bonds whole. A small v is a vacancy.", "notes_with_values_in_HSE06_unless_they_name_another_method": ["In this host HSE06 traps a hole with no defect, about 0.11 eV from its band's edge. So a defect binds one only by as much as its level is deeper than that.", "Some of these results are doubtful; see the notes after them."], "band_gap_eV": {"HSE06": 5.72, "DD-r²SCAN": 6.58, "HISS": 6.58, "r²SCAN": 4.59}, "level_above_valence_band_eV": {"HSE06": 1.75, "DD-r²SCAN": 2.17, "HISS": 2.25, "r²SCAN": 1.03}, "distance_between_the_minima_u½Å": {"HSE06": 4.18, "DD-r²SCAN": 4.1, "HISS": 4.12, "r²SCAN": 3.93}, "longest_move_of_an_atom_Å": {"HSE06": 0.37, "DD-r²SCAN": 0.36, "HISS": 0.36, "r²SCAN": 0.34}, "part_of_each_relaxation_energy_from_ions_beyond_the_cell_eV": 0.28, "states": [{"charge": 2, "net_spin_μB": 1, "structure_in_HSE06": "One Al lies between the sites, with 5 O at 1.82 to 2.22 Å, 1 S at 2.27 Å and 1 Hf at 2.81 Å. One S lies between the sites, with 1 O at 1.58 Å, 1 Al at 2.27 Å and 2 Hf at 2.73 to 3.26 Å. A 7-fold site of Hf is empty, 1.11 Å from the Al and 1.19 Å from the S. A 3-fold site of O is empty, 2.96 Å from the Al and 1.21 Å from the S. The two empty sites are 2.05 Å apart. Those two atoms are 2.27 Å apart.", "relaxation_energy_eV": {"HSE06": 1.28, "DD-r²SCAN": 1.33, "HISS": 1.42, "r²SCAN": 1.07}, "phonon_energy_meV": {"HSE06": 24, "DD-r²SCAN": 24, "HISS": 25, "r²SCAN": 22}, "Huang_Rhys_factor": {"HSE06": 45.0, "DD-r²SCAN": 46.0, "HISS": 49.0, "r²SCAN": 38.0}}, {"charge": 1, "net_spin_μB": 0, "structure_in_HSE06": "One Al lies 0.78 Å from a 7-fold site of Hf, with 4 O at 1.83 to 1.91 Å and 1 S at 2.23 Å. One S lies between the sites, with 1 O at 1.64 Å, 1 Al at 2.23 Å and 2 Hf at 2.70 to 2.98 Å. A 3-fold site of O is empty, 2.65 Å from the Al and 1.09 Å from the S. Those two atoms are 2.23 Å apart.", "relaxation_energy_eV": {"HSE06": 1.8, "DD-r²SCAN": 1.86, "HISS": 1.95, "r²SCAN": 1.6}, "phonon_energy_meV": {"HSE06": 28, "DD-r²SCAN": 28, "HISS": 29, "r²SCAN": 27}, "Huang_Rhys_factor": {"HSE06": 58.0, "DD-r²SCAN": 59.0, "HISS": 61.0, "r²SCAN": 52.0}}], "electron_capture": {"reaction": "Al_Hf–S_O(+2) + e⁻ → Al_Hf–S_O(+1)", "centre": "attractive", "energy_released_eV": {"HSE06": 3.97, "DD-r²SCAN": 4.41, "HISS": 4.33, "r²SCAN": 3.56}, "barrier_rests_on_an_extended_curve_in": "r²SCAN", "Marcus's_barrier_eV": {"HSE06": 0.96, "DD-r²SCAN": 1.24, "HISS": 1.04, "r²SCAN": 0.92}, "emitted_light_eV": {"HSE06": 2.17, "DD-r²SCAN": 2.55, "HISS": 2.38, "r²SCAN": 1.96}, "its_width_at_0_K_eV": {"HSE06": 0.62, "DD-r²SCAN": 0.64, "HISS": 0.65, "r²SCAN": 0.59}, "absorbed_light_that_frees_the_carrier_eV": {"HSE06": 5.25, "DD-r²SCAN": 5.73, "HISS": 5.75}, "doubts_on_the_cross_section": "An attractive centre often captures much faster through its hydrogen-like states.", "direct_multiphonon_cross_section_at_300_K_cm²": {"HSE06": 2.4e-20, "DD-r²SCAN": 3.1e-22, "HISS": 9.1e-21, "r²SCAN": 2e-19}, "its_range_among_the_hybrids_in_decades": 1.9, "in_HSE06": {"coupling_eV_per_u½Å": 0.018, "coupling_taken_at": "Al_Hf–S_O(+1)", "Sommerfeld_factor_at_300_K": 21.0, "coefficient_at_300_K_cm³_per_s": 2.2e-13, "cross_section_cm²": {"150 K": 4.3e-22, "450 K": 4.9e-19}, "its_activation_energy_near_300_K_eV": 0.19}}, "hole_capture": {"reaction": "Al_Hf–S_O(+1) + h⁺ → Al_Hf–S_O(+2)", "centre": "repulsive", "energy_released_eV": {"HSE06": 1.75, "DD-r²SCAN": 2.17, "HISS": 2.25, "r²SCAN": 1.03}, "barrier_on_the_curves_eV": {"HSE06": 0.07, "r²SCAN": 0.0}, "Marcus's_barrier_eV": {"HSE06": 0.01, "DD-r²SCAN": 0.05, "HISS": 0.05, "r²SCAN": 0.02}, "emitted_light_eV": {"HSE06": 0.47, "DD-r²SCAN": 0.85, "HISS": 0.83}, "its_width_at_0_K_eV": {"DD-r²SCAN": 0.48, "HISS": 0.5}, "absorbed_light_that_frees_the_carrier_eV": {"HSE06": 3.55, "DD-r²SCAN": 4.03, "HISS": 4.2, "r²SCAN": 2.63}, "doubts_on_the_cross_section": "With the coupling at Al_Hf–S_O(+1) instead, HSE06 gives 4.5e-20 cm².", "direct_multiphonon_cross_section_at_300_K_cm²": {"HSE06": 6.3e-19, "DD-r²SCAN": 1.8e-20, "HISS": 3.2e-20, "r²SCAN": 3.3e-18}, "its_range_among_the_hybrids_in_decades": 1.5, "in_HSE06": {"coupling_eV_per_u½Å": 0.0058, "coupling_taken_at": "Al_Hf–S_O(+2)", "Sommerfeld_factor_at_300_K": 0.0014, "coefficient_at_300_K_cm³_per_s": 4.1e-12, "cross_section_cm²": {"150 K": 5.9e-20, "450 K": 2.1e-18}, "its_activation_energy_near_300_K_eV": 0.08}}, "agreement_between_methods": {"the_level_lies": {"in the gap's lower half": "HSE06, DD-r²SCAN, HISS and r²SCAN"}, "the_lower_barrier_on_the_curves_is": {"the hole's": "HSE06, DD-r²SCAN, HISS and r²SCAN"}, "the_electron's_capture_is": {"inverted": "HSE06, DD-r²SCAN, HISS and r²SCAN"}, "the_hole's_capture_is": {"inverted": "HSE06, DD-r²SCAN and HISS", "not inverted": "r²SCAN"}, "range_of_λ_among_the_hybrids_as_percent_of_its_mean": 9}, "atoms_in_HSE06": {"orbital_that_takes_the_carrier": "By Löwdin's projections at x = 0.5 and one k-point, which can make like atoms differ, it has 49% on S1 (mostly p), 21% on O8 (mostly p) and 9% on O1 (mostly p), and 2% on the half of the atoms that is furthest from the defect.", "bonds_and_near_distances_that_change_most_Å_from_+2_to_+1": ["O6–Al1 2.218 → 2.775", "S1–O8 2.29 → 2.78", "Hf4–S1 3.695 → 3.352", "Hf1–S1 3.260 → 2.978", "Hf3–Al1 2.811 → 2.939", "Hf2–O7 2.137 → 2.216", "Hf2–O12 2.180 → 2.254"], "columns": "atom | place at x = 0, in Å from the defect's middle | move to x = 1, in Å | moments at x = 0 and 1, in μB | Bader charges likewise", "nearest_atoms": ["Al1 | -1.54 0.12 -0.16 | 0.33 0.01 0.03 | 0.01 0.00 | 2.55 2.55", "S1 | 0.73 0.28 -0.10 | 0.29 -0.12 -0.19 | 0.49 0.00 | 0.39 -0.17", "O1 | 0.88 1.76 -0.64 | 0.04 0.01 0.02 | 0.09 0.00 | -1.33 -1.29", "O2 | -2.06 1.44 0.98 | 0.04 -0.06 -0.05 | 0.00 0.00 | -1.51 -1.52", "O3 | -1.29 -1.17 -1.45 | 0.01 0.01 0.01 | 0.01 0.00 | -1.49 -1.50", "O4 | -1.65 1.33 -1.59 | 0.09 -0.01 0.01 | 0.00 0.00 | -1.50 -1.50", "O5 | -1.60 -1.22 1.17 | 0.03 0.01 -0.04 | 0.00 0.00 | -1.48 -1.50", "O6 | -3.63 -0.56 0.10 | -0.19 -0.16 0.13 | 0.00 0.00 | -1.43 -1.38", "Hf1 | 2.54 -2.39 -0.54 | 0.01 0.01 -0.01 | 0.01 0.00 | 2.75 2.73", "O7 | 3.35 -1.21 1.09 | 0.03 -0.01 0.00 | 0.00 0.00 | -1.43 -1.43", "Hf2 | 2.05 -0.01 2.28 | -0.10 0.03 -0.04 | 0.02 0.00 | 2.72 2.70", "O8 | 0.36 1.03 2.04 | -0.11 -0.07 0.23 | 0.25 0.00 | -1.19 -1.30", "O9 | 0.67 -3.18 -0.62 | -0.01 0.04 0.01 | 0.00 0.00 | -1.37 -1.37", "O10 | 0.86 -1.60 2.77 | 0.02 -0.05 -0.02 | 0.00 0.00 | -1.37 -1.36", "O11 | 1.68 -1.57 -2.29 | 0.10 -0.17 -0.16 | 0.04 0.00 | -1.36 -1.37", "Hf3 | -2.75 -2.39 -0.49 | -0.01 0.05 0.01 | 0.00 0.00 | 2.76 2.77", "Hf4 | 2.89 -0.08 -3.07 | -0.01 -0.02 0.01 | 0.01 0.00 | 2.78 2.78", "O12 | 3.15 -1.13 3.79 | -0.01 0.01 -0.01 | 0.00 0.00 | -1.41 -1.41"]}, "curves_in_HSE06": {"columns": "x | Q in u½Å | the cell's energy in eV above its own minimum, of Al_Hf–S_O(+2) | of Al_Hf–S_O(+1). Brackets mark a point that the curve leaves out, as one charge's electrons are changing their state there or before it, and a dash one that wasn't obtained.", "points": ["-1.13 | -4.74 | 2.684 | (6.733)", "-0.91 | -3.81 | 1.473 | (5.454)", "-0.66 | -2.75 | 0.658 | 4.148", "-0.36 | -1.52 | 0.173 | 2.803", "0.00 | 0.00 | 0.000 | 1.520", "0.25 | 1.04 | 0.068 | 0.864", "0.50 | 2.09 | 0.262 | 0.389", "0.75 | 3.13 | 0.572 | 0.099", "1.00 | 4.18 | 0.995 | 0.000", "1.30 | 5.43 | 1.641 | 0.145", "1.61 | 6.71 | (2.436) | 0.606", "1.92 | 8.01 | – | 1.404", "2.24 | 9.36 | – | 2.603"]}, "host_crystal": {"primitive_cell_Å": ["5.1136 0.0000 -0.0068", "0.0000 5.1816 0.0000", "-0.8647 0.0000 5.2237"], "supercell_matrix": [[-1, 2, -1], [1, 2, 1], [2, -1, -1]], "nearest_image_Å": 12.4, "means_over_directions_in_r²SCAN": {"optical_permittivity": 4.55, "static_permittivity": 17.6, "mean_longitudinal_optical_phonon_meV": 83}, "masses_of_one_band_and_valley_in_HSE06": {"electron": {"density_of_states": 1.6, "harmonic_mean": 1.3}, "hole": {"density_of_states": 3.1, "harmonic_mean": 2.7}}}, "notes_on_the_results": {"notes_with_values_in_HSE06_unless_they_name_another_method": ["In Al_Hf–S_O(+2), Al has left its site.", "In Al_Hf–S_O(+2), S has left its site.", "Al_Hf–S_O(+2) is never the lowest charge (a negative U), by at least 1.09 eV: +3 and -1 are equal at 2.41 eV from the valence band's edge, though their lowest states and its own aren't all on one kind of site.", "This Al_Hf–S_O(+1) lies 0.12 eV above the lowest that was found at that charge, and so is metastable. The level between the two charges' lowest states is at 1.63 eV from the valence band's edge.", "In Al_Hf–S_O(+1), S has left its site.", "Al_Hf–S_O(+1) is never the lowest charge (a negative U), by at least 0.31 eV: +3 and -1 are equal at 2.41 eV from the valence band's edge, though their lowest states and its own aren't all on one kind of site."]}, "run_times": ["HSE06 relaxation and search for lower electronic states in our DFT code, 4 runs (144 atoms): 32 to 36 s each on one H100.", "HSE06 in our DFT code: both charges' relaxations, the points of both curves, and the searches for lower electronic states (144 atoms): 262 s on one H100.", "HSE06 relaxation of the perfect supercell, and band edges in the primitive cell, in our DFT code (144 atoms): 19 s on one H200.", "HSE06 electron–phonon couplings with the band edges in our DFT code (144 atoms): 172 s on one H100.", "DD-r²SCAN in our DFT code: both charges' relaxations, the points of both curves, and the searches for lower electronic states (144 atoms): 331 s on one H100.", "DD-r²SCAN relaxation of the perfect supercell, and band edges in the primitive cell, in our DFT code (144 atoms): 17 s on one H200.", "HISS in our DFT code: both charges' relaxations, the points of both curves, and the searches for lower electronic states (144 atoms): 341 s on one H100.", "HISS relaxation of the perfect supercell, and band edges in the primitive cell, in our DFT code (144 atoms): 49 s on one H200.", "r²SCAN in our DFT code: both charges' relaxations, the points of both curves, and the searches for lower electronic states (144 atoms): 1,277 s on 32 vCPUs (Intel Xeon 6975P-C).", "r²SCAN relaxation of the perfect supercell, and band edges in the primitive cell, in our DFT code (144 atoms): 20 s on 32 vCPUs (AMD EPYC)."]}